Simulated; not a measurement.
{"formula": "ScRhGe", "space_group": "P-62m", "property": "electric field gradients and quadrupole couplings", "method": {"name": "r²SCAN", "program": "dft", "known_error": "In our tests on 74 crystals, 83 quadrupole couplings of various elements lay typically 10% from the measured ones, and within 25% four times in five, though small ones can be far off."}, "notes": ["The gradients are for atoms at rest. Vzz is the tensor's principal value of largest size. A coupling is the size of eQVzz/h, for the isotope's tabulated quadrupole moment Q (Stone, IAEA, INDC(NDS)-0833, 2021). A site's number counts its element's sites in the structure's order."], "caution": "Some of these results are doubtful; see the notes after them.", "structure": {"cell": {"a": 6.669, "c": 3.831}, "sites": [["Sc", "3f", 0.4189, 0, 0], ["Rh", "3g", 0.7564, 0, 0.5], ["Ge", "1a", 0, 0, 0], ["Ge", "2d", "1/3", "2/3", 0.5]], "relaxed_in": "r²SCAN", "starting_structure": "a calculated one from the Materials Project"}, "values": {"sites": {"Sc": {"Vzz_1e21_V_per_m2": -0.38, "asymmetry": 0.49, "Vzz_axis": "at right angles to c (towards a neighbouring Ge)", "isotope": "45Sc", "quadrupole_coupling_size_MHz": 2.03, "highest_NQR_line_MHz": 0.424}, "Rh": {"Vzz_1e21_V_per_m2": 1.97, "asymmetry": 0.79}, "Ge1": {"Vzz_1e21_V_per_m2": -4.52, "asymmetry": 0.0, "isotope": "73Ge", "quadrupole_coupling_size_MHz": 21.4, "highest_NQR_line_MHz": 3.57}, "Ge2": {"Vzz_1e21_V_per_m2": -4.61, "asymmetry": 0.0, "isotope": "73Ge", "quadrupole_coupling_size_MHz": 21.9, "highest_NQR_line_MHz": 3.64}}}, "ground_state": {"method": "r²SCAN", "program": "dft", "energy_above_hull_meV_per_atom": 0, "magnetic_order": "none"}, "notes_on_the_results": {"notes": ["At Rh, Ge1 and Ge2, a coarser mesh of k-points may change the gradient by up to a quarter, or by 0.04 × 10²¹ V/m² where it is small."]}, "run_times": {"this_property": ["r²SCAN single point with electric field gradients (9 atoms, 3,024 k-points): 12 s on 16 vCPUs (AMD EPYC).", "r²SCAN single point with electric field gradients (9 atoms, 1,700 k-points): 30 s on 4 vCPUs (AMD EPYC).", "Together these used 5.2 vCPU-minutes."]}}